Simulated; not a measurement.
{"formula": "Ca3Ir(CN)3", "space_group": "P6_3/m", "property": "band gap", "method": {"name": "HSE06, without phonons or spin–orbit coupling, but for the values that name the coupling", "program": "dft", "known_error": "In our tests on nine compounds of Pd, Pt or Ir without moments, none an oxide, fluoride or chloride, HSE06 missed the measured gap by 0.3 eV on average, either way."}, "notes": ["In our tests on eight semiconductors of Ru or Ir, HSE06's gaps were 0.3 eV wider than measured on average, and r²SCAN's were the nearer in six.", "HSE06's band edges were sought on its k-mesh, at points where the ground state's bands lie at or near their edges, and where its own levels pointed to a narrower gap. So a place that symmetry doesn't fix is usually taken from those bands, and is only rough.", "The change that spin–orbit coupling makes to the gap is from HSE06 made self-consistent with it.", "Coordinates of k are in the reciprocal axes of the conventional cell."], "values": {"band_gap_eV": 1.43, "gap_type": "indirect", "valence_top_at": "near k = (0.3, 0.3, 0.13)", "conduction_bottom_at": "Γ", "least_direct_gap_eV": 1.78, "least_direct_gap_at": "Γ", "band_gap_with_spin_orbit_eV": 1.44, "least_direct_gap_with_spin_orbit_eV": 1.79}, "structure": {"cell": {"a": 8.564, "c": 5.067}, "sites": [["Ca", "6h", 0.3566, 0.0626, 0.25], ["Ir", "2c", "1/3", "2/3", 0.25], ["C", "6h", 0.1353, 0.7044, 0.25], ["N", "6h", 0.0185, 0.748, 0.25]], "relaxed_in": "r²SCAN", "starting_structure": "a guess, made by putting other elements into a known structure and scaling its cell"}, "ground_state": {"method": "r²SCAN", "program": "dft", "energy_above_hull_meV_per_atom": 13, "band_gap_eV": 0.95, "band_gap_with_spin_orbit_eV": 0.95, "magnetic_order": "none"}, "run_times": {"this_property": ["HSE06 single point with band energies, 3 runs (20 atoms): from 33 s (16 k-points, bands at 2 k-points) to 55 s (96 k-points, bands at 1 k-point) on 16 vCPUs (AMD EPYC), summing to 2.4 min.", "HSE06 single point (20 atoms, 96 k-points): 1.8 min on 16 vCPUs (AMD EPYC).", "HSE06+SOC single point with band energies (20 atoms, 16 k-points, bands at 2 k-points): 82 s on 32 vCPUs (AMD EPYC).", "Together these used 1.9 vCPU-hours."]}}